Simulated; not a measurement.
{"formula": "PtGaTaO6", "space_group": "P4_2nm", "property": "Raman spectrum", "method": {"name": "harmonic modes at Γ, from force constants, Born charges and Raman tensors by perturbation theory in r²SCAN, with Placzek's formula for a powder's areas at 532 nm and 300 K, off resonance", "program": "The DFT code, with our own scripts for the modes, their symmetries and their areas", "known_error": "In our tests on 40 insulators, half of 110 measured Raman lines were met within 1.4%, and nine in ten within 7%; the line of largest area was the one that is measured strongest in 8 of 10 crystals (whose spectra we took from memory), and no efficiency was set against a measured one."}, "notes": ["Strongest means of largest area. Widths aren't calculated, and a narrow line may stand taller.", "Only a few kinds of bond are examined in naming a mode's motion, so it may also stretch others.", "Polar modes are given at their transverse frequencies, with only the Raman area that is scattered within about 15 cm⁻¹ of those. Their longitudinal and oblique waves scatter at other frequencies, and are left out of the lines, the total and the shares.", "Stability away from Γ wasn't calculated.", "The values leave out spin–orbit coupling.", "The remaining notes are on the crystal's structure and ground state.", "In our tests on compounds of Rh, Ir, Pd, Pt or Au with oxygen or a halogen, the gap in r²SCAN was typically 30 to 50% narrower than HSE06's, which may itself be too wide."], "caution": "Some of these results are doubtful; see the notes after them.", "structure": {"cell": {"a": 4.619, "c": 9.177}, "sites": [["Pt", "2a", 0, 0, 0], ["Ga", "2a", 0, 0, 0.3332], ["Ta", "2a", 0, 0, 0.6669], ["O", "4c", 0.1928, 0.1928, 0.169], ["O", "4c", 0.1939, 0.1939, 0.5015], ["O", "4c", 0.1982, 0.1982, 0.829]], "relaxed_in": "r²SCAN", "starting_structure": "a calculated one from the Alexandria database"}, "values": {"lines_allowed_by_symmetry": 34, "strongest_line_cm-1": 630, "strongest_line_percent_of_area": 22, "strongest_line_efficiency_1e-9_per_cm_per_sr": 590, "total_efficiency_1e-9_per_cm_per_sr": 2800, "lines": [{"frequency_cm-1": 81, "symmetry": "E", "area_percent_of_strongest": "<1", "kinetic_energy_and_motion": "Ta 73%"}, {"frequency_cm-1": 138, "symmetry": "E", "area_percent_of_strongest": "<1", "kinetic_energy_and_motion": "Pt 60%, Ga 30%"}, {"frequency_cm-1": 138, "symmetry": "B1", "area_percent_of_strongest": "<1", "kinetic_energy_and_motion": "O 100%"}, {"frequency_cm-1": 152, "symmetry": "B2", "area_percent_of_strongest": 7, "kinetic_energy_and_motion": "Ta 56%, Pt 22%, Ga 18%"}, {"frequency_cm-1": 178, "symmetry": "E", "area_percent_of_strongest": 3, "kinetic_energy_and_motion": "Ta 54%, Pt 35%"}, {"frequency_cm-1": 183, "symmetry": "B2", "area_percent_of_strongest": 2, "kinetic_energy_and_motion": "Pt 58%, Ta 30%"}, {"frequency_cm-1": 208, "symmetry": "A1", "area_percent_of_strongest": 6, "kinetic_energy_and_motion": "Ta 57%, Pt 35%"}, {"frequency_cm-1": 213, "symmetry": "E", "area_percent_of_strongest": 8, "kinetic_energy_and_motion": "Ga 75%"}, {"frequency_cm-1": 247, "symmetry": "E", "area_percent_of_strongest": 4, "kinetic_energy_and_motion": "Ga 50%, Ta 24%, Pt 18%"}, {"frequency_cm-1": 263, "symmetry": "E", "area_percent_of_strongest": 15, "kinetic_energy_and_motion": "O 86%"}, {"frequency_cm-1": 275, "symmetry": "B2", "area_percent_of_strongest": 3, "kinetic_energy_and_motion": "Ga 73%"}, {"frequency_cm-1": 282, "symmetry": "A1", "area_percent_of_strongest": 3, "kinetic_energy_and_motion": "Ga 83%"}, {"frequency_cm-1": 320, "symmetry": "E", "area_percent_of_strongest": 2, "kinetic_energy_and_motion": "O 88%"}, {"frequency_cm-1": 322, "symmetry": "E", "area_percent_of_strongest": "<1", "kinetic_energy_and_motion": "O 89%"}, {"frequency_cm-1": 336, "symmetry": "B1", "area_percent_of_strongest": 2, "kinetic_energy_and_motion": "O 100%"}, {"frequency_cm-1": 375, "symmetry": "B1", "area_percent_of_strongest": 1, "kinetic_energy_and_motion": "O 100%"}, {"frequency_cm-1": 421, "symmetry": "E", "area_percent_of_strongest": 60, "kinetic_energy_and_motion": "O 92%; stretches Ga–O"}, {"frequency_cm-1": 443, "symmetry": "A1", "area_percent_of_strongest": 4, "kinetic_energy_and_motion": "O 81%; stretches Ga–O and Ta–O"}, {"frequency_cm-1": 455, "symmetry": "B2", "area_percent_of_strongest": "<1", "kinetic_energy_and_motion": "O 99%; stretches Ga–O"}, {"frequency_cm-1": 497, "symmetry": "E", "area_percent_of_strongest": 1, "kinetic_energy_and_motion": "O 97%; stretches Ga–O and Ta–O"}, {"frequency_cm-1": 517, "symmetry": "E", "area_percent_of_strongest": 5, "kinetic_energy_and_motion": "O 95%"}, {"frequency_cm-1": 520, "symmetry": "A1", "area_percent_of_strongest": 11, "kinetic_energy_and_motion": "O 95%; stretches Ga–O"}, {"frequency_cm-1": 559, "symmetry": "E", "area_percent_of_strongest": 5, "kinetic_energy_and_motion": "O 94%"}, {"frequency_cm-1": 560, "symmetry": "B2", "area_percent_of_strongest": 7, "kinetic_energy_and_motion": "O 94%; stretches Ga–O"}, {"frequency_cm-1": 595, "symmetry": "A1", "area_percent_of_strongest": 37, "kinetic_energy_and_motion": "O 99%"}, {"frequency_cm-1": 630, "symmetry": "E", "area_percent_of_strongest": 100, "kinetic_energy_and_motion": "O 99%"}, {"frequency_cm-1": 657, "symmetry": "B2", "area_percent_of_strongest": "<1", "kinetic_energy_and_motion": "O 91%"}, {"frequency_cm-1": 657, "symmetry": "A1", "area_percent_of_strongest": 75, "kinetic_energy_and_motion": "O 99%; stretches Ta–O and Ga–O"}, {"frequency_cm-1": 660, "symmetry": "E", "area_percent_of_strongest": 40, "kinetic_energy_and_motion": "O 97%; stretches Ta–O"}, {"frequency_cm-1": 709, "symmetry": "B2", "area_percent_of_strongest": 18, "kinetic_energy_and_motion": "O 95%; stretches Ta–O"}, {"frequency_cm-1": 753, "symmetry": "B2", "area_percent_of_strongest": 26, "kinetic_energy_and_motion": "O 96%; stretches Ta–O"}, {"frequency_cm-1": 753, "symmetry": "A1", "area_percent_of_strongest": 4, "kinetic_energy_and_motion": "O 99%; stretches Ta–O"}, {"frequency_cm-1": 824, "symmetry": "A1", "area_percent_of_strongest": 7, "kinetic_energy_and_motion": "O 100%; stretches Ta–O"}, {"frequency_cm-1": 832, "symmetry": "B2", "area_percent_of_strongest": 3, "kinetic_energy_and_motion": "O 99%; stretches Ta–O"}], "optical_modes_by_where_symmetry_allows_them": {"Raman": "3B1 + 9B2", "Raman and infrared": "8A1 + 14E", "neither Raman nor infrared": "3A2"}, "mean_electronic_permittivity": 6.05}, "ground_state": {"method": "r²SCAN", "program": "dft", "energy_above_hull_meV_per_atom": 27, "magnetic_order": "none"}, "notes_on_the_results": {"notes": ["The line at 657 cm⁻¹ is 75% as strong as the strongest, so the calculation's error could make them change places.", "For the three strongest lines, the sites with at least 15% of the kinetic energy are: O3 (43%), O1 (33%) and O2 (23%) in the E line at 630 cm⁻¹; O3 (59%) and O1 (26%) in the A1 line at 657 cm⁻¹; O2 (86%) in the E line at 421 cm⁻¹. An element's sites are numbered in the structure's order.", "With a least direct gap of only 1.79 eV in r²SCAN, the Raman strengths are rough, and in our test a gap of 1.2 eV gave ZnO the wrong strongest line. They grow fast as a gap narrows, so any error in the gap shows in them, and a laser of 2.33 eV that is near the real gap, or above it, gives other strengths, by resonance."]}, "run_times": {"this_property": ["r²SCAN DFPT Γ-point phonons, permittivity and Born charges with their ground state (18 atoms, 64 k-points, further k-points of its own for the field's response): 73 s on 16 vCPUs (Intel Xeon).", "r²SCAN DFPT Raman tensors and χ⁽²⁾ with their ground state (18 atoms, 75 k-points, further k-points of its own for the field's response): 63 s on 16 vCPUs (AMD EPYC).", "Together these used 36 vCPU-minutes."]}}